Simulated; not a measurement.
{"formula": "NbCoGe", "space_group": "Pnma", "property": "a calculation that gave no result", "of": {"calculation": "the vibrations' shifts with pressure"}, "method": {"name": "the vibrations' shifts with pressure, for the crystal as relaxed in r²SCAN", "program": "dft"}, "notes": ["The remaining notes are on the crystal's structure and ground state.", "A real form can lie above another if it is made at high pressure or temperature. DFT can also misrank two forms, as r²SCAN puts rutile above anatase, and hcp Co above bcc.", "r²SCAN puts the magnetic metals Cr, Fe and Co too low in energy beside many of their compounds, so one that has been made can seem unstable, most of all where that element is among its competing phases."], "caution": "The crystal's structure or ground state is in some doubt; see the notes after the results.", "structure": {"cell": {"a": 6.321, "b": 3.736, "c": 7.104}, "sites": [["Nb", "4c", 0.0196, 0.25, 0.185], ["Co", "4c", 0.1389, 0.25, 0.5632], ["Ge", "4c", 0.2694, 0.25, 0.883]], "relaxed_in": "r²SCAN", "starting_structure": "a calculated one from the Materials Project"}, "ground_state": {"method": "r²SCAN", "program": "dft", "energy_above_hull_meV_per_atom": 93, "magnetic_order": "antiferromagnetic", "kind_of_order_is_decided_in_this_method": false}, "notes_on_the_results": {"notes": ["It was stopped before it finished.", "The remaining notes are on the crystal's structure and ground state.", "The crystal lies 93 meV per atom above another structure of this formula, one built by analogy with a form of NbCoSn, in space group F-43m.", "The magnetic order is undecided, since the lowest states are too close to rank with confidence. DFT often gives a metal weak moments that the real one lacks, so this one's may not be real."]}, "run_times": {"this_calculation": ["r²SCAN relaxation in a fixed cell, 8 runs (24 atoms, 294 k-points, spin-polarised): from 71 s (1 step) to 3.0 min (5 steps) on 16 vCPUs (AMD EPYC), summing to 17 min.", "r²SCAN finite-difference Γ-point phonons with their ground state, with its SCF unconverged (24 atoms, 294 k-points, spin-polarised): 57 min on 16 vCPUs (Intel Xeon).", "r²SCAN finite-difference Γ-point phonons with their ground state, unfinished (24 atoms, 294 k-points, spin-polarised): 9.1 h on 16 vCPUs (Intel Xeon).", "Together these used 165 vCPU-hours."]}}